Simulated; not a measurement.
{"formula": "CuHgSBr", "space_group": "Pmma", "property": "electric field gradients and quadrupole couplings", "method": {"name": "r²SCAN+rVV10", "program": "dft", "known_error": "These runs use's own PAW data, which differ from the ground state's."}, "notes": ["The gradients are for atoms at rest. Vzz is the tensor's principal value of largest size. A coupling is the size of eQVzz/h, for the isotope's tabulated quadrupole moment Q (Stone, IAEA, INDC(NDS)-0833, 2021). A site's number counts its element's sites in the structure's order.", "Spin–orbit coupling is left out, which can move the gradients at and beside Hg. In our tests it moved some heavy elements' by next to nothing, and Bi's in Bi₂Se₃ by over half.", "The remaining notes are on the crystal's structure and ground state.", "A measured crystal that otherwise matches it is reported with a distortion to a lower symmetry, which the calculated one lacks.", "r²SCAN binds monovalent Cu in halides too weakly against divalent Cu and the metal, by 0.3 to 0.5 eV for each Cu atom in our tests against measurement. So it makes the real CuCl, CuBr and CuI unstable, and halides with less Cu too stable.", "r²SCAN+rVV10 puts Cu's and Ag's filled d levels too high, so such a compound's gap is typically 0.6 to 1.1 eV too narrow, and can close."], "caution": "The crystal's structure or ground state is in some doubt; see the notes after the results.", "structure": {"cell": {"a": 10.061, "b": 4.048, "c": 9.225}, "sites": [["Cu", "4i", 0.075, 0, 0.293], ["Hg", "2b", 0, 0.5, 0], ["Hg", "2f", 0.25, 0.5, 0.7229], ["S", "4j", 0.0116, 0.5, 0.7408], ["Br", "2e", 0.25, 0, 0.0525], ["Br", "2e", 0.25, 0, 0.4748]], "relaxed_in": "r²SCAN+rVV10", "starting_structure": "a calculated one from the Materials Project"}, "values": {"sites": {"Cu": {"Vzz_1e21_V_per_m2": 6.41, "asymmetry": 0.31, "isotope": "63Cu", "quadrupole_coupling_size_MHz": 34.1, "highest_NQR_line_MHz": 17.3}, "Hg1": {"Vzz_1e21_V_per_m2": -58.5, "asymmetry": 0.07, "Vzz_axis": "along c (towards a neighbouring S)", "isotope": "201Hg", "quadrupole_coupling_size_MHz": 548, "highest_NQR_line_MHz": 274}, "Hg2": {"Vzz_1e21_V_per_m2": -56.3, "asymmetry": 0.14, "Vzz_axis": "along a (towards a neighbouring S)", "isotope": "201Hg", "quadrupole_coupling_size_MHz": 527, "highest_NQR_line_MHz": 264}, "S": {"Vzz_1e21_V_per_m2": -8.88, "asymmetry": 0.41, "isotope": "33S", "quadrupole_coupling_size_MHz": 14.9, "highest_NQR_line_MHz": 7.65}, "Br1": {"Vzz_1e21_V_per_m2": -10.1, "asymmetry": 0.12, "isotope": "79Br", "quadrupole_coupling_size_MHz": 75.4, "highest_NQR_line_MHz": 37.8}, "Br2": {"Vzz_1e21_V_per_m2": -15.4, "asymmetry": 0.45, "isotope": "79Br", "quadrupole_coupling_size_MHz": 115, "highest_NQR_line_MHz": 59.3}}}, "ground_state": {"method": "r²SCAN+rVV10", "program": "dft", "energy_above_hull_meV_per_atom": 26, "magnetic_order": "none"}, "notes_on_the_results": {"notes": ["We haven't compared a gradient at Hg1 and Hg2 with measurement, so the known error doesn't cover it.", "The remaining notes are on the crystal's structure and ground state.", "Another structure of this formula, one from the Materials Project in space group Pbam, lies 9 meV per atom below the crystal."]}, "run_times": {"this_property": ["r²SCAN+rVV10 single point with electric field gradients (16 atoms, 108 k-points): 69 s on 4 vCPUs (Intel Xeon)."]}}